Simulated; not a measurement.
{"material": "amorphous Al₆₃Hf₃₇ oxide", "family": "optical oxide films and glasses", "design": {"base": "Al", "second": "Hf", "second_percent": 37, "third": null, "third_percent": 0, "fourth": null, "fourth_percent": 0}, "nominal_atomic_percent": {"Al": 23.46, "Hf": 13.78, "O": 62.76}, "method": "One cell of this glass, which learned potentials quenched from the melt and DFT then relaxed. One cell's values scatter about the glass's. Springs kept the hot anions from pairing. So fast a quench leaves more disorder than a real glass has, and the composition may really crystallise or unmix. VASP then calculated the cells in r²SCAN+rVV10 at one k-point, without spin. A cell counts as relaxed if no force is over 0.15 eV/Å. A learned potential proposes how the ions follow a strain or a field, and directions in which it slides are pinned. That can leave one cell's modulus a fifth too high. The moduli are Voigt's averages, an upper bound. Neighbours are counted within 1.32 times the cation's usual distance to its three nearest anions, and their means are over the cations. The mean bond length averages each kind of bond's median. The formation energy is from the elements' crystals and molecules, whose runs had their own cutoff and k-meshes, with no correction. The electrons' responses are plain r²SCAN's. The spectrum is of independent electrons on a finer mesh, with the empty bands raised by HSE06's shift. Tauc's line is fitted where α is 30,000 to 200,000 per cm, and no gap is given where it ends well below the cells' lowest transitions. The index is at 633 nm, from ε∞ in a finite field, with that spectrum's dispersion.", "check_against_measurements": {"summary": "Against measurements on dense films and bulk glasses of oxides and oxynitrides, this method's mean error, and its root-mean-square error in a change, were: density 1% low and 5% (45 cases); Young's modulus 18% low and 21% (29 cases); index 1% high and 3% (34 cases); dielectric constant κ 3% low and 37% (76 cases); Tauc gap 13% low and 23% (31 cases, and 1 with no value). Over amorphous materials of all sorts, they were 1% high and 2% for 50 bond lengths, and 1% high and 13% for 53 coordination numbers. No formation energy or thermal conductivity was compared.", "properties": {"density": {"bar": "met", "least_change_taken_as_resolved": "12%"}, "Young's modulus": {"bar": "missed, with an error in a change of 21% (23% among films), against a bar of 11% and 64% for predicting no change", "least_change_taken_as_resolved": "26%"}, "refractive index": {"bar": "missed, with an error in a change of 4.1% among films, against a bar of 3.5% and 19% for predicting no change", "least_change_taken_as_resolved": "7%"}, "dielectric constant κ": {"bar": "missed, with an error in a change of 37% (45% among films), against a bar of 15% and 90% for predicting no change", "least_change_taken_as_resolved": "57%"}, "Tauc gap": {"bar": "missed, with an error in a change of 23%, against a bar of 9% and 39% for predicting no change", "least_change_taken_as_resolved": "26%"}, "mean bond length": {"bar": "missed, with an error in a change of 2.7% among films, against a bar of 2% and 22% for predicting no change", "least_change_taken_as_resolved": "4%"}, "mean coordination number": {"bar": "missed, with an error in a change of 13% (15% among films), against a bar of 10% and 69% for predicting no change", "least_change_taken_as_resolved": "17%"}}}, "atoms_in_the_cell": {"Al": 24, "Hf": 14, "O": 64}, "density_g_per_cm3": 5.784, "youngs_modulus_gpa": 145.566, "mean_coordination": 5.211, "mean_bond_length_angstrom": 1.949, "formation_energy_ev_per_atom": -3.401, "static_dielectric_constant": 10.917, "refractive_index": 1.836, "tauc_gap_ev": 5.662, "bulk_modulus_gpa": 121.777, "shear_modulus_gpa": 55.954, "electronic_dielectric_constant": 3.299, "hse06_gap_between_levels_at_gamma_ev": 5.448, "failures": [], "structure_from_the_learned_potential": {"cubic_cell_side_angstrom": 10.624, "positions_angstrom": {"Al": [[3.607, 0.134, 5.037], [6.586, 0.825, 3.913], [5.602, 3.655, 4.191], [9.362, 0.774, 5.358], [9.448, 10.143, 8.301], [7.474, 1.624, 9.628], [8.639, 5.835, 0.845], [4.201, 0.902, 9.405], [2.67, 2.385, 7.253], [8.751, 7.284, 8.949], [2.645, 3.41, 9.986], [9.677, 7.15, 6.522], [0.533, 10.154, 0.147], [5.24, 3.251, 7.454], [0.685, 6.102, 10.383], [4.555, 6.567, 4.755], [8.292, 9.073, 1.942], [10.529, 8.778, 3.961], [2.522, 2.92, 4.43], [6.449, 0.538, 1.25], [3.02, 8.222, 10.306], [7.964, 3.064, 2.094], [2.896, 8.872, 2.77], [3.234, 5.39, 1.126]], "Hf": [[5.621, 5.826, 9.796], [2.057, 5.388, 7.392], [3.892, 8.513, 7.394], [10.523, 1.016, 2.575], [7.974, 6.342, 3.789], [10.021, 4.034, 5.424], [7.941, 4.235, 8.323], [1.38, 6.402, 4.355], [6.129, 9.299, 9.404], [0.687, 4.17, 2.396], [5.531, 7.807, 1.998], [10.519, 2.204, 8.276], [6.667, 8.96, 5.593], [3.259, 1.537, 2.0]], "O": [[5.968, 4.926, 8.041], [9.116, 8.147, 3.222], [3.604, 1.917, 0.067], [1.545, 2.212, 3.094], [9.781, 10.015, 1.335], [7.362, 2.017, 0.778], [5.904, 9.424, 7.447], [0.245, 7.908, 5.4], [4.015, 7.696, 3.484], [2.972, 9.599, 6.143], [8.166, 7.605, 5.653], [2.198, 3.778, 1.04], [9.175, 3.273, 7.063], [5.737, 5.443, 4.063], [10.408, 10.474, 4.232], [6.661, 2.606, 8.414], [2.875, 1.675, 5.597], [1.423, 0.595, 1.261], [7.639, 7.205, 1.574], [2.951, 10.523, 3.393], [8.895, 6.001, 7.787], [7.745, 0.137, 5.247], [1.346, 4.193, 4.498], [4.234, 1.731, 7.896], [7.565, 5.116, 10.184], [7.992, 4.816, 2.236], [10.22, 5.569, 3.64], [5.338, 10.504, 4.802], [4.661, 7.617, 9.556], [7.114, 7.566, 9.366], [4.944, 6.069, 1.244], [3.998, 4.607, 10.106], [9.75, 2.242, 4.492], [1.339, 8.191, 3.131], [9.736, 2.725, 1.965], [3.796, 8.812, 1.237], [5.825, 0.639, 10.103], [8.289, 4.954, 5.156], [9.527, 8.463, 7.873], [6.87, 2.583, 3.458], [5.553, 3.08, 5.781], [5.137, 0.884, 2.312], [10.369, 5.15, 0.95], [3.484, 3.992, 7.381], [9.735, 7.002, 10.32], [10.523, 0.381, 9.381], [6.598, 9.332, 0.934], [7.644, 0.087, 2.632], [8.979, 2.739, 9.461], [1.256, 4.835, 9.197], [3.978, 3.073, 3.423], [7.92, 10.514, 9.1], [0.355, 5.749, 6.321], [6.534, 8.017, 3.734], [1.046, 3.145, 6.795], [5.138, 7.574, 6.058], [1.431, 8.868, 10.189], [3.015, 6.05, 5.495], [2.306, 6.628, 0.248], [3.876, 9.801, 9.152], [9.888, 0.65, 7.014], [2.261, 5.612, 2.658], [1.868, 2.207, 8.904], [2.566, 7.174, 8.019]]}}, "structure_relaxed_by_dft": {"cubic_cell_side_angstrom": 10.618, "positions_angstrom": {"Al": [[3.593, 0.132, 5.037], [6.568, 0.83, 3.907], [5.601, 3.664, 4.176], [9.351, 0.782, 5.357], [9.454, 10.146, 8.3], [7.467, 1.62, 9.617], [8.637, 5.835, 0.849], [4.2, 0.895, 9.395], [2.674, 2.379, 7.243], [8.747, 7.291, 8.956], [2.663, 3.399, 9.978], [9.667, 7.144, 6.523], [0.539, 10.15, 0.156], [5.237, 3.247, 7.446], [0.681, 6.107, 10.377], [4.544, 6.559, 4.752], [8.282, 9.07, 1.949], [10.519, 8.771, 3.959], [2.526, 2.928, 4.422], [6.446, 0.538, 1.246], [3.016, 8.209, 10.293], [7.964, 3.063, 2.089], [2.891, 8.867, 2.765], [3.239, 5.381, 1.123]], "Hf": [[5.636, 5.823, 9.799], [2.045, 5.363, 7.38], [3.885, 8.496, 7.389], [10.518, 1.017, 2.591], [7.966, 6.347, 3.792], [10.017, 4.032, 5.416], [7.937, 4.237, 8.31], [1.374, 6.397, 4.343], [6.115, 9.286, 9.404], [0.688, 4.162, 2.384], [5.525, 7.8, 1.997], [10.517, 2.216, 8.287], [6.655, 8.965, 5.589], [3.26, 1.538, 2.0]], "O": [[5.966, 4.926, 8.04], [9.106, 8.14, 3.225], [3.613, 1.911, 0.066], [1.543, 2.215, 3.094], [9.784, 10.002, 1.343], [7.355, 2.019, 0.774], [5.899, 9.401, 7.448], [0.237, 7.891, 5.391], [4.012, 7.697, 3.484], [2.963, 9.59, 6.142], [8.159, 7.616, 5.659], [2.198, 3.767, 1.033], [9.186, 3.277, 7.061], [5.741, 5.454, 4.046], [10.392, 10.463, 4.24], [6.656, 2.601, 8.399], [2.872, 1.678, 5.585], [1.431, 0.59, 1.269], [7.625, 7.195, 1.573], [2.942, 10.517, 3.392], [8.903, 6.003, 7.801], [7.732, 0.147, 5.243], [1.343, 4.194, 4.492], [4.236, 1.718, 7.884], [7.574, 5.106, 10.18], [7.99, 4.814, 2.239], [10.215, 5.554, 3.631], [5.325, 10.503, 4.804], [4.664, 7.609, 9.561], [7.105, 7.548, 9.37], [4.947, 6.054, 1.243], [3.999, 4.605, 10.095], [9.742, 2.239, 4.471], [1.335, 8.188, 3.125], [9.732, 2.72, 1.956], [3.792, 8.803, 1.232], [5.823, 0.638, 10.095], [8.29, 4.983, 5.185], [9.528, 8.463, 7.874], [6.867, 2.59, 3.452], [5.548, 3.101, 5.769], [5.137, 0.882, 2.318], [10.358, 5.139, 0.941], [3.49, 3.984, 7.391], [9.727, 7.01, 10.332], [10.525, 0.393, 9.386], [6.6, 9.33, 0.935], [7.641, 0.093, 2.634], [8.965, 2.744, 9.452], [1.228, 4.832, 9.188], [3.98, 3.082, 3.412], [7.922, 10.506, 9.099], [0.344, 5.744, 6.317], [6.53, 8.032, 3.729], [1.055, 3.157, 6.792], [5.127, 7.573, 6.047], [1.431, 8.865, 10.168], [3.008, 6.03, 5.489], [2.306, 6.616, 0.245], [3.879, 9.788, 9.145], [9.88, 0.664, 7.013], [2.261, 5.603, 2.65], [1.878, 2.206, 8.897], [2.572, 7.145, 8.027]]}}, "run_times": ["melt and quench on the learned potential PET-MAD-S 1.6 (with VASP's single points, to correct its pressure), 3 runs (102 atoms): 5,782 to 7,829 s each on 4 vCPUs (AMD EPYC).", "r²SCAN+rVV10 relaxation in VASP, 6 runs (102 atoms): 198 to 1,092 s each on 16 vCPUs (AMD EPYC, Intel Xeon).", "r²SCAN response to a field in VASP, 4 runs (102 atoms): 1,119 to 1,566 s each on 16 vCPUs (AMD EPYC, Intel Xeon).", "r²SCAN+rVV10 force constants in VASP, 4 runs (102 atoms): 394 to 479 s each on 16 vCPUs (AMD EPYC, Intel Xeon).", "r²SCAN+rVV10 elastic constants in VASP, 6 runs (102 atoms): 579 to 1,401 s each on 16 vCPUs (Intel Xeon).", "HSE06 levels in VASP, 4 runs (102 atoms): 125 to 229 s each on 16 vCPUs (AMD EPYC).", "r²SCAN optical spectrum in VASP, 4 runs (102 atoms): 410 to 912 s each on 16 vCPUs (AMD EPYC, Intel Xeon).", "melt and quench on the learned potential PET-MAD-S 1.6, 3 runs (102 atoms): 8,857 to 9,044 s each on 4 vCPUs (AMD EPYC)."]}